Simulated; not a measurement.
{"material": "amorphous SiO₂/largely crystalline HfO₂ with an oxide layer of 75% V and 25% Zr", "family": "dipole layers between amorphous silica and largely crystalline hafnia", "design": {"dopant": "Zr", "codopant": "V", "share": 75}, "added_cations_1e14_per_cm2": {"V": 5.44, "Zr": 1.81}, "method": "Learned potentials made this structure. NEP89 quenched the two films, and PET-MAD relaxed them, and then, with every mass set to 25 u, melted the middle of the stack at 5000 K, held it at 3200 K for 4.5 ps, cooled it to 1400 K in 9 ps and then to 100 K, and relaxed it. r²SCAN at 500 eV (PAW, Γ point, dipole correction) then relaxed it for up to 12 steps, towards 0.12 eV/Å. Atoms tagged 0 stayed where the potentials put them, and those tagged 2 moved as one body. The undoped stacks' and crystalline oxides' values were calculated beforehand in the DFT code, with the same PAW files. A threshold shift is the vacuum step of a blank, which is the same stack with a layer of HfO₂, less this stack's.", "check_against_measurements": "This method missed its check: for six elements, differences between mean shifts were 0.32 V off, where 0.25 was allowed and predicting no change gives 0.44. That supports a large change's direction, and not its size. The other quantities are unchecked. No measured shift was compared for V. No measured shift was compared for Zr.", "limits": "There is no silicon channel, gate metal or fixed charge, and the layer was put at the interface by hand. The potentials have no explicit long-range electrostatics. PET-MAD's energies favour large dipoles more than r²SCAN's do, so it probably exaggerates differences between layers. The slab's free faces can set its gap. The melt's height is fixed by an assumed volume for each oxide, which the added thickness mostly repeats.", "note": "This is one small glass. Its step scatters from glass to glass by 0.6 to 1.2 V, depending on the layer, so only the mean of many is a prediction. A state's shares are as the DFT code divides it among the atoms, and another division would give other shares.", "zero_of_the_shifts": "The blank only adds HfO₂ to HfO₂, which should shift nothing, yet its vacuum step lies 0.26 ± 0.05 V from that of the stack with no layer, for an unknown cause. So the zero of these shifts is unsure by about that much, and those from the blank were mostly more negative than the measured ones. This layer's mean shift is negative from the blank and positive from the stack with no layer, so the calculation doesn't show which way it moves a threshold.", "threshold_shift_of_all_cells_V": {"mean": -0.141, "standard_error": 0.065, "cells": 125, "mean_from_the_stack_with_no_layer": 0.126}, "r2SCAN": {"vacuum_step_hafnia_less_silica_eV": -1.46, "slab_gap_eV": 1.691, "highest_filled_state_shares": {"O": 0.96, "Si": 0.02, "Hf": 0.01, "V": 0.0, "Zr": 0.01}, "lowest_empty_state_shares": {"O": 0.2, "Si": 0.0, "Hf": 0.01, "V": 0.79, "Zr": 0.0}, "threshold_shift_V": 0.184, "largest_force_left_eV_per_angstrom": 0.063, "dopants": {"V": {"effective_coordination_number": 3.84, "oxygen_bond_angstrom": 1.721, "share_of_its_oxygens_on_Si": 0.2, "share_of_its_oxygens_on_Hf": 0.4}, "Zr": {"effective_coordination_number": 4.8, "oxygen_bond_angstrom": 2.058, "share_of_its_oxygens_on_Si": 0.4, "share_of_its_oxygens_on_Hf": 0.6}}, "Si_O_Si_bridges": 44, "oxygens_on_one_Si": 8, "O_O_bonds": 0}, "structure_from_the_learned_potentials": {"cell_angstrom": [10.5, 10.5, 30.0], "elements": "O O O O O O Si O Si Si Si O O O O O Si Si Si O O O O O O Si Si Si O O O Si O O O O Si O O O O Si O O O O Si Si O O Si Si O O Si O O O O O Si Si Si Si O O O Si O O O Si O O Hf O O Hf Hf Hf O O O Hf O O O O Hf O O O Hf O O Hf O O O O Hf O Hf O O Hf O O O O O O Hf Hf Hf O Hf Hf O O O Hf Hf O Hf O O O Hf O Hf O O O O O O O O Hf Hf O O Hf V V O O Zr O O O O O V O O O O O O V V O V O O O O Zr O", "tags": "010001100100101110101101100111011110100001101111011100001100000110101010222211121121122122122121222111221222211122111111122211121211212121222211111111111111111111111111111", "positions_angstrom": [[2.609, 7.785, 8.327], [7.414, 5.77, 12.242], [5.663, 5.964, 8.544], [4.306, 8.141, 6.379], [8.296, 1.01, 6.215], [7.77, 8.473, 11.956], [8.049, 9.916, 11.261], [8.242, 5.737, 7.539], [5.286, 4.387, 8.478], [7.894, 4.53, 13.209], [10.488, 8.053, 6.493], [6.395, 3.799, 7.468], [1.005, 4.056, 14.904], [2.153, 3.563, 5.759], [7.189, 3.149, 12.706], [1.244, 9.789, 9.515], [0.159, 5.083, 13.974], [8.825, 5.439, 6.052], [1.299, 8.192, 9.162], [3.838, 4.085, 7.816], [4.924, 3.744, 9.936], [1.132, 5.926, 12.946], [0.274, 1.742, 6.049], [7.118, 9.889, 9.944], [5.075, 0.841, 10.496], [6.728, 1.001, 6.546], [0.624, 3.317, 6.293], [4.348, 1.056, 11.928], [7.722, 6.876, 9.837], [9.562, 10.192, 10.759], [6.477, 1.127, 8.174], [5.858, 0.139, 9.294], [9.514, 4.316, 13.08], [7.706, 0.593, 12.279], [5.38, 1.267, 13.153], [6.797, 8.0, 7.563], [1.32, 3.004, 9.184], [1.538, 8.068, 5.975], [9.853, 0.628, 8.243], [2.889, 5.972, 6.304], [6.051, 10.086, 6.122], [0.709, 7.116, 11.932], [0.4, 1.941, 10.028], [4.785, 4.361, 5.399], [4.284, 0.599, 16.82], [2.751, 2.145, 9.056], [3.421, 3.13, 10.231], [0.039, 0.384, 9.676], [9.567, 6.902, 5.755], [2.064, 4.104, 10.18], [8.259, 1.572, 16.168], [8.098, 6.974, 11.407], [9.976, 4.324, 5.723], [4.895, 9.647, 8.443], [7.15, 6.618, 8.356], [6.222, 2.207, 5.562], [1.053, 8.538, 12.709], [1.429, 7.284, 10.494], [7.487, 4.775, 5.29], [0.604, 3.731, 7.847], [3.409, 4.463, 6.282], [5.507, 8.925, 7.125], [6.265, 3.812, 5.848], [6.966, 1.644, 13.236], [0.692, 9.129, 16.436], [0.049, 7.833, 8.145], [7.508, 1.421, 14.749], [2.859, 7.511, 6.743], [9.683, 6.873, 11.569], [9.984, 9.557, 6.144], [9.513, 0.606, 16.51], [9.77, 0.587, 6.636], [8.849, 3.675, 22.696], [1.856, 8.926, 22.703], [7.099, 10.34, 23.182], [3.599, 1.28, 24.71], [0.083, 2.311, 20.932], [3.284, 1.627, 18.412], [1.741, 3.552, 20.574], [5.351, 2.427, 24.284], [3.596, 5.022, 14.372], [3.349, 2.359, 20.367], [3.605, 8.971, 24.662], [0.017, 0.917, 19.449], [9.795, 6.03, 14.984], [1.852, 6.204, 22.894], [7.102, 6.53, 24.706], [0.17, 10.104, 21.047], [7.101, 5.09, 23.18], [1.852, 3.676, 22.699], [5.446, 7.363, 18.817], [5.354, 3.673, 22.697], [3.6, 10.339, 23.185], [6.134, 8.845, 16.484], [8.851, 8.924, 22.7], [7.119, 6.114, 19.45], [0.103, 6.53, 24.708], [5.35, 0.952, 22.896], [7.102, 1.281, 24.706], [0.254, 7.63, 20.64], [8.932, 8.649, 20.569], [7.469, 4.772, 14.74], [8.85, 2.427, 24.281], [3.602, 3.722, 24.656], [3.563, 7.536, 20.525], [1.853, 7.675, 24.286], [1.852, 0.954, 22.895], [0.101, 1.282, 24.708], [3.603, 6.528, 24.706], [2.294, 9.993, 14.665], [8.825, 2.094, 19.104], [1.924, 5.01, 19.127], [0.101, 10.341, 23.184], [3.602, 5.09, 23.18], [7.176, 0.955, 19.489], [3.601, 4.809, 21.035], [3.71, 5.996, 19.241], [0.015, 6.067, 19.227], [1.72, 7.501, 18.599], [5.344, 1.925, 19.062], [6.99, 10.131, 21.049], [5.352, 7.676, 24.282], [1.851, 2.427, 24.284], [0.1, 8.972, 24.659], [5.311, 8.744, 20.586], [5.394, 4.824, 19.212], [7.156, 4.875, 21.083], [8.851, 0.951, 22.893], [1.94, 8.926, 20.483], [5.35, 8.924, 22.697], [5.23, 3.35, 20.572], [7.058, 2.375, 20.906], [5.352, 6.202, 22.891], [0.052, 0.67, 14.135], [7.099, 8.973, 24.656], [1.868, 10.446, 19.049], [7.101, 3.724, 24.658], [5.672, 9.915, 18.861], [0.098, 3.723, 24.655], [0.101, 5.091, 23.181], [8.852, 7.676, 24.285], [8.852, 6.203, 22.894], [5.455, 6.831, 15.164], [8.803, 3.496, 20.594], [5.697, 10.321, 17.199], [5.64, 7.073, 16.821], [3.308, 3.3, 17.381], [1.261, 2.482, 18.711], [1.441, 3.662, 16.817], [1.492, 1.611, 16.3], [3.464, 7.726, 13.708], [8.867, 10.113, 19.22], [0.013, 4.885, 20.943], [1.999, 6.712, 15.788], [2.575, 9.157, 13.31], [3.429, 8.695, 16.889], [8.692, 4.807, 19.025], [3.489, 2.403, 11.681], [7.072, 7.612, 20.824], [3.434, 10.235, 12.211], [8.841, 7.281, 19.02], [1.936, 8.074, 16.924], [0.568, 0.339, 15.596], [4.137, 6.127, 17.043], [3.615, 6.438, 15.019], [3.681, 9.981, 21.062], [7.048, 6.133, 17.206], [0.073, 5.138, 17.36], [8.722, 3.071, 16.477], [8.672, 5.064, 16.324], [7.09, 0.95, 17.22]]}, "structure_after_r2SCAN": {"cell_angstrom": [10.5, 10.5, 30.0], "elements": "O O O O O O Si O Si Si Si O O O O O Si Si Si O O O O O O Si Si Si O O O Si O O O O Si O O O O Si O O O O Si Si O O Si Si O O Si O O O O O Si Si Si Si O O O Si O O O Si O O Hf O O Hf Hf Hf O O O Hf O O O O Hf O O O Hf O O Hf O O O O Hf O Hf O O Hf O O O O O O Hf Hf Hf O Hf Hf O O O Hf Hf O Hf O O O Hf O Hf O O O O O O O O Hf Hf O O Hf V V O O Zr O O O O O V O O O O O O V V O V O O O O Zr O", "tags": "010001100100101110101101100111011110100001101111011100001100000110101010222211121121122122122121222111221222211122111111122211121211212121222211111111111111111111111111111", "positions_angstrom": [[2.609, 7.785, 8.327], [7.313, 5.846, 12.158], [5.663, 5.964, 8.544], [4.306, 8.141, 6.379], [8.296, 1.01, 6.215], [7.741, 8.541, 11.973], [8.047, 9.974, 11.271], [8.242, 5.737, 7.539], [5.286, 4.387, 8.478], [7.756, 4.643, 13.171], [10.488, 8.053, 6.493], [6.395, 3.799, 7.468], [0.804, 4.32, 14.945], [2.153, 3.563, 5.759], [7.118, 3.222, 12.694], [1.247, 9.81, 9.499], [-0.013, 5.294, 13.95], [8.825, 5.439, 6.052], [1.298, 8.212, 9.145], [3.838, 4.085, 7.816], [4.922, 3.761, 9.939], [1.031, 6.095, 12.962], [0.274, 1.742, 6.049], [7.103, 9.931, 9.97], [5.07, 0.888, 10.485], [6.728, 1.001, 6.546], [0.624, 3.317, 6.293], [4.368, 1.117, 11.925], [7.708, 6.951, 9.814], [9.559, 10.21, 10.75], [6.477, 1.127, 8.174], [5.847, 0.154, 9.292], [9.38, 4.451, 13.087], [7.761, 0.67, 12.294], [5.415, 1.267, 13.153], [6.797, 8.0, 7.563], [1.319, 3.021, 9.191], [1.538, 8.068, 5.975], [9.853, 0.628, 8.243], [2.889, 5.972, 6.304], [6.051, 10.086, 6.122], [0.632, 7.247, 11.902], [0.399, 1.954, 10.031], [4.785, 4.361, 5.399], [4.086, 0.998, 16.747], [2.752, 2.163, 9.08], [3.417, 3.164, 10.241], [0.039, 0.4, 9.67], [9.567, 6.902, 5.755], [2.053, 4.126, 10.185], [8.23, 1.912, 16.2], [8.04, 7.054, 11.383], [9.976, 4.324, 5.723], [4.895, 9.647, 8.443], [7.15, 6.618, 8.356], [6.222, 2.207, 5.562], [0.901, 8.729, 12.603], [1.41, 7.333, 10.496], [7.487, 4.775, 5.29], [0.604, 3.731, 7.847], [3.409, 4.463, 6.282], [5.507, 8.925, 7.125], [6.265, 3.812, 5.848], [6.991, 1.712, 13.239], [0.441, 9.442, 16.246], [0.049, 7.833, 8.145], [7.585, 1.569, 14.748], [2.859, 7.511, 6.743], [9.624, 6.942, 11.524], [9.984, 9.557, 6.144], [9.53, 1.081, 16.76], [9.77, 0.587, 6.636], [8.549, 4.168, 22.601], [1.556, 9.419, 22.608], [6.8, 10.832, 23.086], [3.3, 1.773, 24.615], [-0.209, 2.774, 20.803], [2.991, 2.071, 18.261], [1.433, 3.999, 20.479], [5.051, 2.92, 24.189], [3.476, 5.257, 14.448], [3.035, 2.818, 20.244], [3.305, 9.464, 24.566], [-0.31, 1.374, 19.276], [9.568, 6.307, 14.841], [1.553, 6.697, 22.798], [6.802, 7.023, 24.61], [-0.133, 10.59, 20.927], [6.801, 5.582, 23.085], [1.552, 4.169, 22.604], [5.177, 7.815, 18.702], [5.054, 4.166, 22.602], [3.301, 10.832, 23.09], [5.878, 9.271, 16.394], [8.551, 9.416, 22.604], [6.846, 6.584, 19.376], [-0.197, 7.023, 24.613], [5.05, 1.445, 22.801], [6.802, 1.774, 24.611], [-0.027, 8.112, 20.558], [8.637, 9.131, 20.494], [7.25, 4.988, 14.662], [8.55, 2.92, 24.186], [3.303, 4.214, 24.56], [3.272, 8.013, 20.398], [1.554, 8.168, 24.19], [1.552, 1.446, 22.8], [-0.199, 1.774, 24.613], [3.303, 7.021, 24.611], [2.022, 10.376, 14.522], [8.503, 2.574, 19.027], [1.634, 5.455, 18.989], [-0.198, 10.833, 23.089], [3.302, 5.582, 23.085], [6.868, 1.435, 19.425], [3.29, 5.278, 20.931], [3.433, 6.437, 19.163], [-0.283, 6.558, 19.16], [1.425, 7.961, 18.504], [5.052, 2.364, 18.967], [6.673, 10.614, 20.973], [5.052, 8.169, 24.186], [1.552, 2.919, 24.188], [-0.199, 9.465, 24.564], [5.018, 9.217, 20.503], [5.126, 5.284, 19.153], [6.902, 5.374, 21.0], [8.552, 1.444, 22.798], [1.642, 9.424, 20.387], [5.05, 9.417, 22.602], [4.91, 3.793, 20.477], [6.746, 2.868, 20.827], [5.052, 6.694, 22.796], [-0.108, 1.324, 14.322], [6.799, 9.465, 24.561], [1.56, 10.906, 18.934], [6.802, 4.216, 24.563], [5.451, 10.344, 18.753], [-0.201, 4.216, 24.56], [-0.199, 5.584, 23.086], [8.552, 8.169, 24.19], [8.552, 6.696, 22.799], [5.226, 7.218, 15.1], [8.509, 3.968, 20.511], [5.522, 10.767, 17.102], [5.423, 7.496, 16.752], [3.096, 3.818, 17.392], [0.942, 2.968, 18.595], [1.221, 4.226, 16.876], [1.536, 1.966, 16.389], [3.19, 7.99, 13.768], [8.536, 10.576, 19.15], [-0.264, 5.362, 20.855], [1.772, 6.862, 15.825], [2.377, 9.405, 13.261], [3.125, 8.999, 16.693], [8.418, 5.274, 18.936], [3.512, 2.467, 11.707], [6.766, 8.091, 20.74], [3.401, 10.324, 12.178], [8.556, 7.76, 18.964], [1.642, 8.37, 16.795], [0.547, 0.777, 15.65], [3.947, 6.502, 16.988], [3.415, 6.688, 15.062], [3.39, 10.462, 20.952], [6.84, 6.577, 17.115], [-0.224, 5.667, 17.281], [8.606, 3.452, 16.407], [8.42, 5.432, 16.225], [6.932, 1.389, 17.153]]}, "run_times": ["melt and quench of 2 cells with the learned potential PET-MAD, 64 runs (171 atoms): 2,370 to 6,006 s each on 4 vCPUs (AMD EPYC, Intel Xeon).", "r²SCAN relaxation, 128 runs (171 atoms): 114 to 1,258 s each on 16 vCPUs (AMD EPYC, Intel Xeon).", "HSE06 single point, 3 runs (171 atoms): 1,173 to 1,382 s each on 16 vCPUs (Intel Xeon)."]}